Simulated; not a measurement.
{"formula": "ZnGeP", "space_group": "C2/m", "property": "spin–orbit splittings at the band edges", "method": {"name": "r²SCAN with spin–orbit coupling", "program": "dft", "known_error": "In our tests on 11 semiconductors with no atom heavier than tellurium, r²SCAN's split-off energies were typically 5% under the measured ones (in Carrier and Wei, arXiv:cond-mat/0403409), while its gaps are usually too narrow, and its spin splittings have had only one test against measurement (Sakano et al., arXiv:1205.3005)."}, "notes": ["The bands, and so the gap, were made self-consistent with spin–orbit coupling, with no atom moved.", "The crystal has an inversion, which with time reversal keeps every level twofold, so no band's spins are split.", "Coordinates of k are in the reciprocal axes of the conventional cell."], "caution": "The crystal's structure or ground state is in some doubt; see the notes after the results.", "structure": {"cell": {"a": 11.134, "b": 4.021, "c": 6.111, "beta": 121.22}, "sites": [["Zn", "4i", 0.0619, 0, 0.3746], ["Ge", "4i", 0.2219, 0, 0.8625], ["P", "4i", 0.4134, 0, 0.7978]], "relaxed_in": "r²SCAN", "starting_structure": "a calculated one from the Alexandria database"}, "values": {"r²SCAN_gap_without_the_coupling_eV": 0.08, "r²SCAN_gap_with_the_coupling_eV": 0.08, "valence_top_at": "near k = (0.6, 0, 0.02)", "conduction_bottom_at": "zone-boundary point k = (0, 0, 0.5)", "valence_spin_splitting_meV": 0, "valence_spin_splitting_coefficient_α_eV_Å": 0, "conduction_spin_splitting_meV": 0, "conduction_spin_splitting_coefficient_α_eV_Å": 0}, "ground_state": {"method": "r²SCAN", "program": "dft", "energy_above_hull_meV_per_atom": 72, "magnetic_order": "none"}, "notes_on_the_results": {"notes": ["Without the coupling, neither edge is a threefold level that lies clear of the other bands, so no split-off energy is given.", "The remaining notes are on the crystal's structure and ground state.", "In r²SCAN, a gap as narrow as this crystal's is often half the real one, or less."]}, "run_times": {"this_property": ["r²SCAN+SOC single point with band energies (6 atoms, 256 k-points, with a search for the band edges over many further k-points): 13 s on 16 vCPUs (AMD EPYC)."]}}